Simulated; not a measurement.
{"formula": "ZnCr2O4", "space_group": "Fd-3m", "property": "the band gap in LAK, TASK, mTASK or HLE17, semilocal stand-ins for a hybrid", "method": {"name": "a meta-GGA made for gaps, starting from the crystal as relaxed in r²SCAN+U (U = 1 eV on Cr)", "program": "VASP 6.6.1", "settings": {"functional": "HLE17"}, "run_in": "HLE17", "in_general": "Each meta-GGA is self-consistent on the ground state's structure and magnetic order, without spin–orbit coupling. In our tests against measured gaps, mean errors for s–p semiconductors and wide-gap insulators were: TASK +0.1 and −0.5 eV, mTASK +0.4 and +0.5, LAK −0.2 and −2.4, HLE17 −0.3 and −1.7, and r²SCAN −0.6 and −2.5. All were low for oxides with empty d shells, and TASK averaged −0.7 in oxides and fluorides. VASP gives the levels, and our own scripts find the band edges. Any check in GPAW calls Libxc through a wrapper of our own for LAK and HLE17, and makes some of its PAW files afresh.", "caveats": ["HLE17's authors scaled its exchange and correlation empirically, partly to match semiconductors' measured band gaps, and this crystal may have been among those used."]}, "values": {"band_gap_in_HLE17_in_eV": 2.78, "excess_of_the_least_direct_gap_over_the_band_gap_in_HLE17_in_eV": 0}, "structure": {"origin_choice": 2, "cell": {"a": 8.33}, "sites": [["Zn", "8a", 0.125, 0.125, 0.125], ["Cr", "16d", 0.5, 0.5, 0.5], ["O", "32e", 0.2611, 0.2611, 0.2611]], "relaxed_in": "r²SCAN+U (U = 1 eV on Cr)", "starting_structure": "a measured one from the Crystallography Open Database"}, "notes_on_the_results": {"notes": ["Band gap in HLE17, by VASP, on the structure and in the magnetic order that r²SCAN+U gave: 2.78 eV, direct. That is in the zone of the magnetic cell, which is twice as large as the crystal's primitive cell and folds its bands.", "Band gap in r²SCAN+U itself, by our DFT code in the ground state: 3.09 eV, direct.", "Moments within atomic spheres in HLE17: Cr 2.58 μB (r²SCAN+U has 2.43)."]}, "run_times": {"this_calculation": ["VASP, HLE17 ground state and band-edge search, including its r²SCAN start (28 atoms, 36 k-points, spin-polarised): 61 min on 16 vCPUs (Intel Xeon)."]}}